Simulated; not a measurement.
{"material": "amorphous Ta₇₄Mg₁₉Al₇ oxide", "nominal_atomic_percent": {"Al": 2.23, "Mg": 6.04, "O": 68.2, "Ta": 23.53}, "how_its_cells_were_made": "The learned potential PET-MAD-S 1.6 cooled 6 melts of about 101 atoms (starting temperature 3800 to 4300 K) at 84 to 94 K/ps, with its pressure corrected to DFT's, to 45% of their starting temperature, and then to 300 K in a few ps. VASP, in r²SCAN+rVV10 without spin, then relaxed each glass's atoms and volume at 0 K. Springs kept the hot anions from pairing. So fast a quench leaves more disorder than a real glass has, and the composition may really crystallise or unmix.", "cells": 6, "density": {"method": "The volume that VASP's r²SCAN+rVV10 gave after the learned potential's quench.", "known_error": "It was 4% from the measured density (root mean square) in 45 oxide glasses and dense films.", "g_per_cm3": 7.09}, "thermal_conductivity": {"method": "Calculated by the harmonic theory of Allen and Feldman, in r²SCAN+rVV10 without spin, by our plane-wave PAW DFT code. That relaxed each cell's atoms again at its volume, to 0.003 eV/Å, and found its force constants by perturbation theory, at 500 eV and Γ. They were interpolated to 4×4×4 wavevectors, with the long-ranged forces of the Born charges. A mode's diffusivity sums its couplings to the others by the heat flux, and we gave that sum's delta function a Gaussian's standard deviation of 1.1 to 1.2 meV, which is four spacings of the lower half of the modes. The modes have Bose–Einstein statistics, and the structure is frozen at every temperature. Anharmonicity, the long free paths of sound waves, any electrons' heat and a film's interfaces are left out.", "known_error": "It usually reads low, and it failed its check on films. For about 55 bulk oxide glasses at room temperature, it gave a median 0.8 of the measured value, and 0.65 to 1.1 for eight in ten. About a quarter of those were measured as diffusivities, which we multiplied by our own heat capacities. For 19 oxide and nitride films the median was 0.8 too, but that range was 0.5 to 1.6, and it predicted the changes between one laboratory's films no better than assuming none. In–Zn and In–Ga–Zn oxides read 0.45 to 0.75, and no oxide of Hf or Zr could be checked. Other temperatures are nearly unchecked, and the cold values can be much lower still, as Si₃N₄'s was at 100 K.", "numerical_tests": "In tests on three to fourteen oxide cells each, other k-points, a higher cutoff or HSE06 moved the value at 300 K by under 2%. Twice the atoms moved Al₂O₃'s by 2%, and SiO₂'s by −1 ± 8%. VASP's force constants, with our own sum, agreed within 3% in two cells.", "cautions": ["Some of these results are doubtful; see the notes after them."], "at_300_k_w_per_m_k": 0.728, "its_standard_error_over_the_cells": 0.02, "by_cell_at_300_k_w_per_m_k": {"1": 0.679, "2": 0.677, "3": 0.749, "4": 0.771, "5": 0.81, "6": 0.679}, "thermal_diffusivity_at_300_k_mm2_per_s": 0.312, "by_temperature_w_per_m_k": {"100 K": 0.366, "150 K": 0.501, "200 K": 0.601, "250 K": 0.674, "300 K": 0.728, "400 K": 0.798, "500 K": 0.839, "600 K": 0.865}, "notes_on_the_results": {"cautions": ["In cell 2, some interpolated modes away from Γ are imaginary, and are left out."]}}, "minimum_thermal_conductivity": {"method": "Cahill and Pohl's formula, for comparison, with the speeds of sound from Voigt's averages of VASP's r²SCAN+rVV10 elastic constants. For those a learned potential proposed how the ions follow a strain.", "known_error": "For about 75 oxides and nitrides, the value at 300 K was a median 1.0 times the measured one, and 0.7 to 1.6 for eight in ten. Such cells' Young's moduli average about a fifth under the measured ones, so the speeds are probably a tenth low.", "longitudinal_and_transverse_speeds_km_per_s": [4.47, 2.42], "at_300_k_w_per_m_k": 0.86, "at_high_temperature_w_per_m_k": 0.94}, "thermodynamics": {"method": "Our harmonic sums over the same r²SCAN+rVV10 modes of our DFT code, at constant volume.", "known_error": "They weren't checked against measurements. They leave out anharmonicity, expansion, the glass transition and the configurational entropy.", "heat_capacity_j_per_g_k": {"100 K": 0.136, "150 K": 0.203, "200 K": 0.257, "250 K": 0.297, "300 K": 0.328, "400 K": 0.369, "500 K": 0.393, "600 K": 0.408}, "vibrational_entropy_at_300_k_j_per_k_and_mole_of_atoms": 19.4, "zero_point_energy_mev_per_atom": 73.2}, "vibrations": {"method": "Our sums over the same harmonic r²SCAN+rVV10 modes and Allen–Feldman diffusivities of our DFT code, with the cells pooled. A participation ratio is 1 where all atoms share a mode's energy equally.", "known_error": "They weren't checked against measurements. In four cells of various glasses, VASP's wavenumbers agreed within about 5 cm⁻¹ (root mean square). So small a cell describes the lowest band poorly, and overstates a localised mode's participation ratio.", "columns": ["per cent of the modes", "their mean diffusivity in mm²/s", "per cent of the conductivity at 300 K", "their mean participation ratio at Γ", "per cent of the infrared intensity at Γ, by the Born charges of every cell"], "by_wavenumber_per_cm": {"0 to 100": [9.8, 0.524, 22.2, 0.23, 0.7], "100 to 200": [16.7, 0.336, 23.6, 0.33, 4.6], "200 to 300": [16.0, 0.304, 18.9, 0.39, 12.0], "300 to 400": [14.4, 0.284, 14.3, 0.36, 15.6], "400 to 500": [12.7, 0.215, 8.3, 0.28, 12.7], "500 to 600": [8.8, 0.187, 4.2, 0.2, 16.8], "600 to 700": [7.8, 0.245, 3.9, 0.21, 22.1], "700 to 800": [5.0, 0.257, 2.2, 0.2, 8.8], "800 to 900": [4.7, 0.297, 1.8, 0.21, 4.1], "900 to 1000": [3.7, 0.156, 0.6, 0.11, 2.3], "1000 to 1100": [0.4, 0.037, 0.0, 0.05, 0.3]}}, "dielectric_response": {"method": "Perturbation theory in r²SCAN+rVV10 by our DFT code, on a shifted 2×2×2 mesh, with the ions' part from the harmonic modes at Γ. One soft mode can dominate that part in a cell, so these are medians over every cell.", "known_error": "These weren't themselves checked against measurements. In 356 oxide cells both constants were a median 2% above those of a method in VASP, whose static constant erred by about 25% against measured oxides. That one was 1.6 to 1.8 times too high for five of nine films with much La or Zr, and only 0.4 to 0.6 of the four highest measured constants, those of Nb₂O₅, SrTa₂O₆, LaLuO₃ and a bismuth borate.", "electronic_dielectric_constant": 4.01, "static_dielectric_constant": 17.8, "mean_born_charges_e": {"Al": 3.31, "Mg": 2.27, "O": -2.36, "Ta": 5.95}}, "run_times": ["r²SCAN+rVV10 relaxation, perturbation theory with a field and Allen–Feldman sums in our DFT code, 6 runs (100 to 101 atoms): 477 to 814 s each on 16 vCPUs (AMD EPYC)."]}